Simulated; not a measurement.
{"material": "amorphous SiO₂/largely crystalline HfO₂ with an oxide layer of 50% Ga and 50% Sn", "family": "dipole layers between amorphous silica and largely crystalline hafnia", "design": {"dopant": "Sn", "codopant": "Ga", "share": 50}, "added_cations_1e14_per_cm2": {"Ga": 3.63, "Sn": 3.63}, "method": "Learned potentials made this structure. NEP89 quenched the two films, and PET-MAD relaxed them, and then, with every mass set to 25 u, melted the middle of the stack at 5000 K, held it at 3200 K for 4.5 ps, cooled it to 1400 K in 9 ps and then to 100 K, and relaxed it. r²SCAN at 500 eV (PAW, Γ point, dipole correction) then relaxed it for up to 12 steps, towards 0.12 eV/Å. Atoms tagged 0 stayed where the potentials put them, and those tagged 2 moved as one body. The undoped stacks' and crystalline oxides' values were calculated beforehand in the DFT code, with the same PAW files. A threshold shift is the vacuum step of a blank, which is the same stack with a layer of HfO₂, less this stack's.", "check_against_measurements": "This method missed its check: for six elements, differences between mean shifts were 0.32 V off, where 0.25 was allowed and predicting no change gives 0.44. That supports a large change's direction, and not its size. The other quantities are unchecked. No measured shift was compared for Ga. No measured shift was compared for Sn.", "limits": "There is no silicon channel, gate metal or fixed charge, and the layer was put at the interface by hand. The potentials have no explicit long-range electrostatics. PET-MAD's energies favour large dipoles more than r²SCAN's do, so it probably exaggerates differences between layers. The slab's free faces can set its gap. The melt's height is fixed by an assumed volume for each oxide, which the added thickness mostly repeats.", "note": "This is one small glass. Its step scatters from glass to glass by 0.6 to 1.2 V, depending on the layer, so only the mean of many is a prediction. A state's shares are as the DFT code divides it among the atoms, and another division would give other shares.", "zero_of_the_shifts": "The blank only adds HfO₂ to HfO₂, which should shift nothing, yet its vacuum step lies 0.26 ± 0.05 V from that of the stack with no layer, for an unknown cause. So the zero of these shifts is unsure by about that much, and those from the blank were mostly more negative than the measured ones.", "threshold_shift_of_all_cells_V": {"mean": 0.035, "standard_error": 0.071, "cells": 122, "mean_from_the_stack_with_no_layer": 0.296}, "r2SCAN": {"vacuum_step_hafnia_less_silica_eV": -1.196, "slab_gap_eV": 2.841, "highest_filled_state_shares": {"Si": 0.0, "O": 0.96, "Hf": 0.04, "Sn": 0.0, "Ga": 0.0}, "lowest_empty_state_shares": {"Si": 0.04, "O": 0.6, "Hf": 0.03, "Sn": 0.27, "Ga": 0.05}, "threshold_shift_V": -0.721, "largest_force_left_eV_per_angstrom": 0.165, "dopants": {"Ga": {"effective_coordination_number": 3.44, "oxygen_bond_angstrom": 1.829, "share_of_its_oxygens_on_Si": 0.64, "share_of_its_oxygens_on_Hf": 0.21}, "Sn": {"effective_coordination_number": 4.75, "oxygen_bond_angstrom": 2.011, "share_of_its_oxygens_on_Si": 0.47, "share_of_its_oxygens_on_Hf": 0.41}}, "Si_O_Si_bridges": 39, "oxygens_on_one_Si": 18, "O_O_bonds": 0}, "structure_from_the_learned_potentials": {"cell_angstrom": [10.5, 10.5, 29.0], "elements": "Si Si O O Si O Si O O O O O Si O O O Si O O O O Si O O Si O O O O O Si O O O O O O Si O O Si O O O Si O O O O O O Si O Si O O O Si O Si Si O Si Si Si Si Si O Si O Si O O O O Hf O Hf O O Hf O O Hf Hf Hf O Hf Hf O Hf O O O O O O O O Hf Hf O O O Hf Hf O Hf O O O O O Hf O O Hf Hf O O O Hf O O O O O Hf O O O Hf Hf O O O O Hf Hf Hf O O O O O Sn Ga O Sn O O O Ga O O O O Ga O Sn O O Sn O O Ga", "tags": "1110110010101001010011110011100110001110111001110010000001111010000001102221222211111211211112222121222122122211211222111121112111222122112121211111111111111111111111", "positions_angstrom": [[6.597, 3.922, 14.742], [8.161, 3.924, 12.092], [8.012, 6.595, 11.334], [8.092, 8.083, 7.9], [0.066, 2.051, 9.114], [7.255, 4.375, 13.337], [3.524, 4.917, 7.925], [3.116, 3.634, 6.981], [0.895, 6.683, 12.518], [4.098, 6.416, 5.433], [4.239, 1.891, 13.151], [0.769, 2.7, 6.004], [1.25, 9.35, 16.443], [2.774, 8.664, 6.403], [2.64, 6.227, 7.566], [7.723, 1.605, 9.823], [5.498, 5.743, 6.065], [0.027, 2.388, 10.7], [1.29, 6.825, 5.477], [4.812, 10.078, 5.997], [5.372, 9.156, 9.991], [2.927, 4.228, 10.845], [6.623, 2.279, 14.938], [3.632, 0.15, 11.122], [6.309, 0.128, 6.191], [5.06, 5.32, 7.572], [3.438, 7.551, 10.962], [1.446, 4.916, 10.742], [3.63, 4.55, 9.466], [6.863, 2.955, 7.635], [2.055, 2.389, 6.96], [5.185, 1.48, 9.494], [9.605, 4.646, 12.137], [10.346, 6.828, 7.818], [1.585, 2.335, 8.518], [8.13, 5.674, 8.913], [2.586, 8.368, 16.299], [7.948, 1.031, 11.322], [6.605, 0.537, 12.068], [6.619, 6.899, 6.009], [10.098, 9.677, 10.196], [10.261, 0.379, 9.06], [5.736, 6.502, 10.107], [3.594, 10.123, 8.432], [2.75, 7.057, 6.172], [7.219, 4.204, 10.796], [3.756, 4.789, 12.148], [9.021, 10.314, 11.295], [6.418, 1.572, 5.432], [9.166, 7.465, 5.578], [8.492, 2.308, 12.253], [3.431, 10.082, 6.826], [10.021, 4.987, 6.067], [7.791, 7.989, 6.292], [2.642, 0.963, 6.462], [6.151, 4.342, 5.458], [6.517, 0.387, 7.776], [0.657, 5.129, 12.156], [6.888, 0.116, 19.469], [4.484, 0.001, 9.728], [3.084, 1.367, 12.011], [9.66, 3.036, 7.987], [7.161, 5.748, 10.253], [9.029, 7.041, 8.739], [10.364, 6.546, 6.208], [6.956, 3.012, 6.001], [6.589, 1.735, 8.662], [8.534, 3.008, 5.605], [9.867, 3.431, 6.412], [7.677, 4.339, 15.864], [5.026, 7.802, 10.853], [7.341, 9.453, 5.739], [5.814, 7.556, 23.562], [8.206, 9.304, 21.554], [3.006, 0.555, 23.509], [3.261, 7.251, 18.113], [5.485, 2.305, 21.751], [9.623, 0.551, 22.04], [5.813, 0.556, 23.562], [2.957, 9.306, 21.552], [8.364, 5.682, 17.166], [4.691, 9.777, 14.42], [9.863, 3.963, 19.933], [0.373, 2.312, 19.296], [8.209, 1.576, 16.441], [6.958, 9.304, 23.139], [10.174, 5.47, 17.684], [6.009, 2.08, 19.442], [4.372, 7.555, 22.035], [2.173, 5.578, 17.814], [1.218, 9.239, 19.778], [7.622, 0.062, 14.933], [5.002, 4.027, 19.981], [5.485, 5.804, 21.75], [2.956, 2.306, 21.553], [0.564, 0.552, 23.565], [2.956, 5.808, 21.553], [0.531, 9.164, 17.881], [8.254, 4.056, 23.514], [5.989, 6.025, 19.631], [1.709, 5.802, 23.14], [5.813, 4.056, 23.564], [0.234, 9.304, 21.752], [1.967, 0.366, 16.408], [6.959, 5.804, 23.14], [1.709, 2.303, 23.14], [1.817, 7.306, 19.625], [6.958, 2.304, 23.14], [0.564, 4.053, 23.568], [3.004, 4.055, 23.508], [4.505, 7.542, 19.913], [9.822, 7.885, 19.908], [8.206, 2.306, 21.556], [3.188, 0.874, 18.206], [10.152, 2.054, 14.499], [3.006, 7.555, 23.511], [9.622, 7.553, 22.04], [4.373, 4.056, 22.036], [3.09, 9.324, 18.732], [8.512, 10.244, 17.266], [4.862, 0.045, 17.309], [0.66, 5.61, 19.368], [0.234, 5.803, 21.753], [1.827, 3.971, 19.786], [5.086, 4.45, 14.8], [6.933, 7.968, 19.36], [0.233, 2.303, 21.755], [3.378, 4.08, 18.503], [7.435, 5.144, 18.742], [5.041, 8.059, 17.311], [0.566, 7.553, 23.565], [1.71, 9.302, 23.139], [9.622, 4.052, 22.041], [1.012, 9.374, 10.927], [8.255, 7.555, 23.515], [8.255, 0.554, 23.512], [4.524, 0.65, 19.892], [5.345, 9.301, 19.053], [4.373, 0.556, 22.037], [8.504, 9.341, 19.177], [5.484, 9.306, 21.749], [1.724, 0.771, 19.645], [8.206, 5.807, 21.555], [8.239, 7.61, 16.908], [7.247, 2.275, 17.933], [3.486, 3.773, 13.808], [0.285, 2.26, 12.629], [9.574, 8.15, 9.846], [5.928, 0.674, 13.899], [5.689, 7.988, 12.33], [8.404, 7.77, 14.036], [0.137, 9.236, 15.299], [1.769, 7.858, 11.454], [4.509, 2.452, 18.097], [9.757, 0.406, 19.878], [10.012, 2.152, 17.288], [1.293, 3.946, 13.136], [4.361, 9.24, 16.082], [1.735, 1.132, 12.85], [8.682, 8.965, 15.564], [1.932, 2.55, 17.804], [4.641, 5.678, 18.16], [1.057, 2.186, 15.9], [2.653, 3.265, 15.482], [2.871, 2.632, 11.042], [7.388, 7.613, 12.646]]}, "structure_after_r2SCAN": {"cell_angstrom": [10.5, 10.5, 29.0], "elements": "Si Si O O Si O Si O O O O O Si O O O Si O O O O Si O O Si O O O O O Si O O O O O O Si O O Si O O O Si O O O O O O Si O Si O O O Si O Si Si O Si Si Si Si Si O Si O Si O O O O Hf O Hf O O Hf O O Hf Hf Hf O Hf Hf O Hf O O O O O O O O Hf Hf O O O Hf Hf O Hf O O O O O Hf O O Hf Hf O O O Hf O O O O O Hf O O O Hf Hf O O O O Hf Hf Hf O O O O O Sn Ga O Sn O O O Ga O O O O Ga O Sn O O Sn O O Ga", "tags": "1110110010101001010011110011100110001110111001110010000001111010000001102221222211111211211112222121222122122211211222111121112111222122112121211111111111111111111111", "positions_angstrom": [[6.389, 3.991, 14.53], [8.01, 3.963, 11.958], [7.864, 6.564, 11.384], [8.092, 8.083, 7.9], [0.044, 2.045, 9.078], [7.068, 4.572, 13.152], [3.524, 4.917, 7.925], [3.116, 3.634, 6.981], [0.74, 6.71, 12.431], [4.098, 6.416, 5.433], [4.057, 1.986, 13.06], [0.769, 2.7, 6.004], [0.871, 9.403, 16.049], [2.774, 8.664, 6.403], [2.64, 6.227, 7.566], [7.747, 1.606, 9.765], [5.498, 5.743, 6.065], [-0.084, 2.428, 10.644], [1.29, 6.825, 5.477], [4.812, 10.078, 5.997], [5.312, 9.171, 10.101], [2.802, 4.28, 10.789], [6.367, 2.355, 14.614], [3.533, 0.217, 11.081], [6.309, 0.128, 6.191], [5.06, 5.32, 7.572], [3.332, 7.543, 10.875], [1.323, 4.97, 10.635], [3.599, 4.572, 9.462], [6.863, 2.955, 7.635], [2.055, 2.389, 6.96], [5.18, 1.483, 9.487], [9.472, 4.647, 12.019], [10.346, 6.828, 7.818], [1.585, 2.335, 8.518], [8.13, 5.674, 8.913], [2.204, 8.426, 15.891], [7.854, 1.039, 11.273], [6.451, 0.552, 11.883], [6.619, 6.899, 6.009], [10.038, 9.696, 10.201], [10.237, 0.377, 9.043], [5.668, 6.547, 10.012], [3.594, 10.123, 8.432], [2.75, 7.057, 6.172], [7.071, 4.208, 10.657], [3.601, 4.863, 12.089], [8.975, 10.367, 11.29], [6.418, 1.572, 5.432], [9.166, 7.465, 5.578], [8.28, 2.364, 12.186], [3.431, 10.082, 6.826], [10.021, 4.987, 6.067], [7.791, 7.989, 6.292], [2.642, 0.963, 6.462], [6.151, 4.342, 5.458], [6.517, 0.387, 7.776], [0.516, 5.161, 12.046], [6.443, 0.154, 19.046], [4.457, 0.015, 9.745], [2.922, 1.421, 11.936], [9.66, 3.036, 7.987], [7.076, 5.78, 10.189], [9.029, 7.041, 8.739], [10.364, 6.546, 6.208], [6.956, 3.012, 6.001], [6.589, 1.735, 8.662], [8.534, 3.008, 5.605], [9.867, 3.431, 6.412], [7.509, 4.303, 15.632], [4.932, 7.767, 10.863], [7.341, 9.453, 5.739], [5.349, 7.605, 23.192], [7.741, 9.354, 21.184], [2.541, 0.604, 23.139], [2.802, 7.289, 17.745], [5.02, 2.355, 21.381], [9.158, 0.601, 21.67], [5.348, 0.605, 23.192], [2.492, 9.356, 21.182], [7.958, 6.024, 16.661], [4.374, 9.815, 14.092], [9.416, 4.036, 19.56], [-0.039, 2.368, 19.021], [7.878, 1.81, 16.188], [6.492, 9.354, 22.769], [9.683, 5.713, 17.304], [5.579, 2.116, 19.113], [3.907, 7.605, 21.665], [1.695, 5.616, 17.448], [0.767, 9.298, 19.415], [7.349, 0.104, 14.626], [4.582, 4.086, 19.612], [5.02, 5.854, 21.38], [2.491, 2.356, 21.183], [0.099, 0.601, 23.195], [2.491, 5.858, 21.183], [0.159, 9.195, 17.482], [7.789, 4.106, 23.144], [5.546, 6.084, 19.245], [1.244, 5.852, 22.77], [5.348, 4.106, 23.194], [-0.231, 9.353, 21.382], [1.55, 0.43, 16.041], [6.494, 5.854, 22.77], [1.244, 2.352, 22.77], [1.374, 7.356, 19.258], [6.493, 2.354, 22.77], [0.099, 4.103, 23.198], [2.54, 4.104, 23.138], [4.028, 7.552, 19.544], [9.401, 7.927, 19.561], [7.741, 2.356, 21.186], [2.787, 0.899, 17.872], [9.915, 2.166, 14.247], [2.541, 7.605, 23.141], [9.156, 7.602, 21.67], [3.908, 4.106, 21.666], [2.664, 9.356, 18.368], [8.242, 10.515, 16.978], [4.44, 0.086, 16.944], [0.198, 5.69, 18.995], [-0.231, 5.853, 21.383], [1.39, 4.048, 19.436], [4.912, 4.591, 14.648], [6.441, 8.016, 19.157], [-0.232, 2.353, 21.385], [2.948, 4.125, 18.143], [6.98, 5.416, 18.168], [4.649, 8.084, 16.989], [0.1, 7.602, 23.195], [1.245, 9.351, 22.769], [9.157, 4.102, 21.671], [0.954, 9.411, 10.929], [7.79, 7.605, 23.144], [7.79, 0.603, 23.142], [4.088, 0.68, 19.545], [4.892, 9.326, 18.743], [3.908, 0.606, 21.667], [8.046, 9.341, 18.813], [5.019, 9.355, 21.379], [1.313, 0.798, 19.307], [7.741, 5.857, 21.185], [7.935, 8.03, 17.063], [6.856, 2.409, 17.667], [3.296, 3.852, 13.733], [0.154, 2.296, 12.498], [9.541, 8.143, 9.868], [5.665, 0.684, 13.662], [5.513, 7.755, 12.387], [7.733, 7.32, 14.553], [-0.268, 9.222, 14.914], [1.676, 7.864, 11.395], [4.098, 2.484, 17.769], [9.346, 0.436, 19.526], [9.66, 2.373, 17.001], [1.16, 3.994, 13.028], [3.99, 9.259, 15.742], [1.583, 1.166, 12.773], [8.331, 9.105, 15.458], [1.539, 2.568, 17.54], [4.168, 5.725, 17.786], [0.747, 2.309, 15.674], [2.419, 3.366, 15.38], [2.711, 2.688, 10.976], [7.07, 7.061, 12.908]]}, "run_times": ["melt and quench of 2 cells with the learned potential PET-MAD, 64 runs (166 atoms): 2,485 to 5,979 s each on 4 vCPUs (AMD EPYC, Intel Xeon).", "r²SCAN relaxation, 128 runs (166 atoms): 150 to 1,558 s each on 16 vCPUs (AMD EPYC, Intel Xeon).", "HSE06 single point, 4 runs (166 atoms): 434 to 637 s each on 16 vCPUs (AMD EPYC)."]}